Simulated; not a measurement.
{"formula": "FeAsO2Cl", "space_group": "P2_1/m", "property": "Bader charges", "method": {"name": "r²SCAN+U (U = 2.5 eV on Fe), with Bader's analysis of the density", "program": "our DFT code", "known_error": "In our tests on over 100 crystals, our DFT code's and VASP's mean charges of an element differed by 0.01 e in the median, and by about 0.3 e at most, in perchlorates, where our DFT code's match a calculation with all the electrons."}, "notes": ["Sites are numbered by element in the order of the structure's list, and are given only where an element's atoms differ by 0.05 e or more.", "A Bader charge is not an oxidation state: in a salt it's usually smaller, and in an alloy it also counts how the atoms share the space.", "Our own script averages the atoms' charges, and gives any maximum of the density on a bond between two like atoms of a non-metal or metalloid to those atoms.", "The remaining notes are on the crystal's structure and ground state.", "In our tests on oxides, the gap in r²SCAN with a U missed measured ones by 0.5 eV on average, and was about as often too wide as too narrow.", "r²SCAN+U can choose the wrong magnetic order, or give one to a crystal that really has none."], "values": {"mean_charges_e": {"Fe": 1.45, "As": 1.8, "O": -1.26, "Cl": -0.72}, "charges_of_unlike_sites_e": {"O1": -1.22, "O2": -1.3}, "mean_basin_volumes_Å3": {"Fe": 10.7, "As": 14.8, "O": 12.3, "Cl": 25.7}}, "structure": {"cell": {"a": 5.906, "b": 3.782, "c": 7.025, "beta": 105}, "sites": [["Fe", "2e", 0.1951, 0.25, 0.4459], ["As", "2e", 0.149, 0.25, 0.9036], ["O", "2e", 0.9578, 0.25, 0.08], ["O", "2e", 0.9614, 0.25, 0.6522], ["Cl", "2e", 0.5461, 0.25, 0.3154]], "relaxed_in": "r²SCAN+U (U = 2.5 eV on Fe)", "starting_structure": "a calculated one from the Alexandria database"}, "ground_state": {"method": "r²SCAN+U", "program": "our DFT code", "energy_above_hull_meV_per_atom": 77, "magnetic_order": "antiferromagnetic"}, "run_times": {"this_property": ["Our DFT code, r²SCAN+U single point with Bader charges (20 atoms, 144 k-points, spin-polarised): 99 s on 16 vCPUs (Intel Xeon)."]}}